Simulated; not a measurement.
{"formula": "Mg2CrIr5B2", "space_group": "P4/mbm", "property": "magnetic ground state among collinear orders", "method": {"name": "r²SCAN", "program": "dft", "known_error": "On metals of V to Ni other than oxides and halides in our tests, it told rightly whether a magnet has a net moment or is an antiferromagnet in 82 of 96, made strong magnets' net moments 14% too large on average, and gave moments to 13 of 22 that have no magnetic order. Its competing phases and elements may have used one too. Put on one zero, their energies agreed within 0.13 meV per atom in nine of ten, but about one magnetic run in fifty ended in another state."}, "notes": ["The moments are spins alone, and a site's is that within a sphere whose radius is about 0.4 of its atom's shortest bond.", "The values with spin–orbit coupling rest on a further run, with no atom moved and the spins started along c. All the others leave it out.", "r²SCAN can give a metal moments that are too large, or that the real one lacks, and can choose the wrong order."], "caution": "Some of these results are doubtful; see the notes after them.", "values": {"magnetic_order": "antiferromagnetic", "kind_of_order_is_decided_in_this_method": true, "net_moment_μB_per_formula_unit": 0.0, "site_moments_μB": {"Cr": [2.47, -2.47]}, "with_spin_orbit": {"sizes_of_spin_moments_μB": {"Cr": 2.46}}, "without_it_on_the_same_k_points": {"sizes_of_spin_moments_μB": {"Cr": 2.48}}, "list_of_orders": [{"order": "the ground state's order (spins opposed in all of the Cr–Cr pairs at 2.91 Å and none at 6.66 Å)", "energy_meV_per_magnetic_atom": -89}, {"order": "spins opposed in all of the Cr–Cr pairs at 2.91 Å and all at 6.66 Å", "energy_meV_per_magnetic_atom": -77}, {"order": "spins opposed in all of the Cr–Cr pairs at 2.91 Å and half at 6.66 Å", "energy_meV_per_magnetic_atom": -76}, {"order": "spins opposed in half of the Cr–Cr pairs at 2.91 Å and all at 6.66 Å", "energy_meV_per_magnetic_atom": -34}, {"order": "parallel spins", "energy_meV_per_magnetic_atom": 0}]}, "structure": {"cell": {"a": 9.431, "c": 2.91}, "sites": [["Mg", "4g", 0.1771, 0.6771, 0], ["Cr", "2a", 0, 0, 0], ["Ir", "2c", 0, 0.5, 0.5], ["Ir", "8j", 0.0711, 0.2155, 0.5], ["B", "4g", 0.3755, 0.8755, 0]], "relaxed_in": "r²SCAN", "starting_structure": "a calculated one from the Materials Project"}, "ground_state": {"method": "r²SCAN", "program": "dft", "energy_above_hull_meV_per_atom": 0}, "notes_on_the_results": {"notes": ["By their coarse meshes of k-points, the list's energies can be several meV off.", "Spins are opposed in all of the Cr–Cr pairs at 2.91 Å. The spins form alternating (001) layers, 2.9 Å apart.", "This is the lowest state found from nine collinear starts. The list's distances and energies, per Cr, are from rougher runs with fewer k-points, on the structure relaxed from parallel spins. With the two compared states relaxed and with the full k-points, this state lies 86 meV per Cr below parallel spins. The list leaves out further states, from −30 up."]}}